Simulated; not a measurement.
{"formula": "Tl2PoBr6", "space_group": "P2_1/c", "property": "electric field gradients and quadrupole couplings", "method": {"name": "r²SCAN+rVV10", "program": "dft", "known_error": "In our tests on 74 crystals, 83 quadrupole couplings of various elements lay typically 10% from the measured ones, and within 25% four times in five, though small ones can be far off."}, "notes": ["The gradients are for atoms at rest. Vzz is the tensor's principal value of largest size. A coupling is the size of eQVzz/h, for the isotope's tabulated quadrupole moment Q (Stone, IAEA, INDC(NDS)-0833, 2021). A site's number counts its element's sites in the structure's order.", "Spin–orbit coupling is left out, which can move the gradients at and beside Tl and Po. In our tests it moved some heavy elements' by next to nothing, and Bi's in Bi₂Se₃ by over half.", "We haven't compared a gradient at Tl and Po with measurement, so the known error doesn't cover it.", "The remaining notes are on the crystal's structure and ground state.", "Nearly all the compounds of Po from which the hull is built are copies of like elements' compounds, so a missing competing phase is likelier than usual.", "Without spin–orbit coupling, the gap in r²SCAN+rVV10 of a compound of Pb, Bi or Po can be far wider than the real one, as it is in PbTe and Bi₂Te₃.", "With spin–orbit coupling a gap in r²SCAN+rVV10 is usually too narrow, so it needn't be nearer the real one than the gap without."], "caution": "Some of these results are doubtful; see the notes after them.", "values": {"sites": {"Tl": {"Vzz_1e21_V_per_m2": -3.36, "asymmetry": 0.8}, "Po": {"Vzz_1e21_V_per_m2": -1.53, "asymmetry": 0.94}, "Br1": {"Vzz_1e21_V_per_m2": 30.5, "asymmetry": 0.13, "Vzz_axis": "towards a neighbouring Po", "isotope": "79Br", "quadrupole_coupling_size_MHz": 228, "highest_NQR_line_MHz": 114}, "Br2": {"Vzz_1e21_V_per_m2": 31.7, "asymmetry": 0.14, "Vzz_axis": "towards a neighbouring Po", "isotope": "79Br", "quadrupole_coupling_size_MHz": 236, "highest_NQR_line_MHz": 119}, "Br3": {"Vzz_1e21_V_per_m2": 30.4, "asymmetry": 0.09, "Vzz_axis": "towards a neighbouring Po", "isotope": "79Br", "quadrupole_coupling_size_MHz": 227, "highest_NQR_line_MHz": 114}}}, "structure": {"cell": {"a": 7.338, "b": 7.716, "c": 12.879, "beta": 123.98}, "sites": [["Tl", "4e", 0.2768, 0.0743, 0.7519], ["Po", "2a", 0, 0, 0], ["Br", "4e", 0.1813, 0.0035, 0.255], ["Br", "4e", 0.2325, 0.6991, 0.0319], ["Br", "4e", 0.3448, 0.202, 0.0376]], "relaxed_in": "r²SCAN+rVV10", "starting_structure": "a guess, made by putting other elements into another crystal's structure, with its cell estimated from like compounds, by learned potentials and a fit to DFT's volumes"}, "ground_state": {"method": "r²SCAN+rVV10", "program": "dft", "energy_above_hull_meV_per_atom": 0, "magnetic_order": "none"}, "notes_on_the_results": {"notes": ["By Löwdin's projections, Br1's p orbital along the axis of Vzz holds 1.59 electrons, and the two across it 1.87 each on average; Br2's p orbital along the axis of Vzz holds 1.59 electrons, and the two across it 1.88 each on average; Br3's p orbital along the axis of Vzz holds 1.59 electrons, and the two across it 1.87 each on average. These counts move charge from anions to cations, so they compare only between sites with like neighbours, and to about 0.03 electron. In our tests such counts followed large changes of a gradient, but not always those of about 10%.", "Where the asymmetry is near 1, Vzz's sign and axis say little."]}, "run_times": {"this_property": ["r²SCAN+rVV10 single point with electric field gradients (18 atoms, 72 k-points): 21 s on 16 vCPUs (Intel Xeon).", "r²SCAN+rVV10 single point (18 atoms, 72 k-points): 36 s on 16 vCPUs (Intel Xeon).", "Together these used 15 vCPU-minutes."]}}